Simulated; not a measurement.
{"formula": "Mn2CoNi9", "space_group": "P4/mmm", "property": "relaxed structure and formation energy", "method": {"name": "r²SCAN", "program": "dft", "known_error": "On magnetic metals in our tests, it missed measured formation enthalpies by 0.08 eV per atom and volumes by 2% on average. Its competing phases and elements may have used any of our builds. Put on one zero, their energies agreed within 0.13 meV per atom in nine of ten, but about one magnetic run in fifty ended in another state."}, "notes": ["A learned potential took the relaxation's first steps, and DFT finished it. No distortion of lower symmetry was looked for, except any that an order of spins or orbitals brings, so the crystal may be unstable against one.", "The hull is built from a list of measured and predicted phases of these elements, in the same method. Most of those were relaxed by a learned potential and then loosely by DFT, which in a few left the potential's cell as it was.", "In our tests the cohesive energies of 22 transition metals missed by 0.4 eV per atom on average, and a compound carries its elements' errors in proportion.", "The states at the Fermi level are averaged over about 0.1 eV.", "A label such as Ni1 counts that element's sites, in the structure's order.", "Our list of phases has no other structure of this formula, so none was compared.", "r²SCAN puts the magnetic metals Cr, Fe and Co too low in energy beside many of their compounds, so one that has been made can seem unstable, most of all where that element is among its competing phases. In our tests, the formation energies of CoSb, Co₂P, Zr₂Co, HfCo₂, FeGe, FeSi and Cr₃Si lay about 0.1 to 0.2 eV per atom above measured ones, but those of Pt's alloys with Cr or Fe (CrPt₃, FePt, FePt₃ and Fe₃Pt) lay about as far below.", "r²SCAN can give a metal moments that are too large, or that the real one lacks, and can choose the wrong order."], "structure": {"cell": {"a": 3.528, "c": 10.615}, "sites": [["Mn", "2g", 0, 0, 0.3327], ["Co", "1a", 0, 0, 0], ["Ni", "1c", 0.5, 0.5, 0], ["Ni", "2e", 0, 0.5, 0.5], ["Ni", "2h", 0.5, 0.5, 0.3305], ["Ni", "4i", 0, 0.5, 0.1608]], "relaxed_in": "r²SCAN", "before_relaxation": {"source": "a calculated one from the Alexandria database", "space_group": "P4/mmm", "cell": {"a": 3.552, "c": 10.704}, "sites": [["Mn", "2g", 0, 0, 0.3331], ["Co", "1a", 0, 0, 0], ["Ni", "1c", 0.5, 0.5, 0], ["Ni", "2e", 0, 0.5, 0.5], ["Ni", "2h", 0.5, 0.5, 0.3309], ["Ni", "4i", 0, 0.5, 0.1616]]}}, "values": {"formation_energy_eV_per_atom": -0.137, "energy_above_hull_meV_per_atom": 3, "cohesive_energy_eV_per_atom": 4.56, "band_gap_eV": 0.0, "states_at_fermi_level_per_eV_per_atom": 0.71, "unenhanced_sommerfeld_coefficient_mJ_per_K2_per_mol_of_atoms": 1.68, "density_g_per_cm3": 8.76, "volume_Å3_per_atom": 11.01, "magnetic_order": "ferromagnetic", "kind_of_order_is_decided_in_this_method": true, "net_moment_μB_per_formula_unit": 15.73, "dimensions_of_bonding": 3, "is_polar": false, "nearest_neighbours_Å": {"Co–Ni": 2.45, "Ni–Ni": 2.45, "Mn–Ni": 2.5}, "neighbours": {"Mn": "12 Ni (8 at 2.50 and 4 at 2.54 Å) [cuboctahedron]", "Co": "12 Ni (8 at 2.45 and 4 at 2.49 Å) [cuboctahedron]", "Ni1": "8 Ni at 2.45 Å and 4 Co at 2.49 Å [cuboctahedron]", "Ni2": "8 Ni (4 at 2.49 and 4 at 2.52 Å) and 4 Mn at 2.50 Å [cuboctahedron]", "Ni3": "4 Mn at 2.50 Å and 8 Ni at 2.52 Å [cuboctahedron]", "Ni4": "2 Co at 2.45 Å, 8 Ni (2 at 2.45, 4 at 2.49 and 2 at 2.52 Å) and 2 Mn at 2.54 Å [cuboctahedron]"}, "shortest_distances_of_other_pairs_Å": {"Mn–Mn": 3.53, "Co–Co": 3.53, "Mn–Co": 3.53}, "lowest_mixture_of_other_formulas": [{"formula": "MnNi3", "space_group": "Pm-3m", "share_of_atoms": 0.667, "formation_energy_eV_per_atom": -0.203, "structure_is_from": "the Materials Project"}, {"formula": "CoNi8", "space_group": "I4/mmm", "share_of_atoms": 0.214, "formation_energy_eV_per_atom": -0.007, "structure_is_from": "Alexandria"}, {"formula": "CoNi", "space_group": "Pmma", "share_of_atoms": 0.119, "formation_energy_eV_per_atom": -0.024, "structure_is_from": "our own calculations"}], "energy_above_that_mixture_meV_per_atom": 3}, "notes_on_the_results": {"notes": ["The formation energy is relative to antiferromagnetic δ-Mn (lower in r²SCAN than its usual form), ferromagnetic fcc Co (lower in r²SCAN than its usual form) and ferromagnetic fcc Ni.", "The relaxed crystal is itself among the listed phases, one from Alexandria."]}, "run_times": {"relaxation_and_ground_state": ["The learned potential PET-OMat, first guess at the structure, which DFT may not use (12 atoms): 10 s on 4 vCPUs (AMD EPYC).", "r²SCAN single point, 5 runs (12 atoms, spin-polarised): from 36 s to 52 s (both of those: 256 k-points, light settings) on 4 vCPUs (Intel Xeon), summing to 3.6 min.", "r²SCAN single point, 13 runs (spin-polarised): from 12 s (24 atoms, 128 k-points, light settings) to 2.1 min (48 atoms, 64 k-points, light settings) on 16 vCPUs, summing to 9.0 min.", "r²SCAN relaxation, 3 runs (spin-polarised): from 27 s (12 atoms, 288 k-points, 5 steps) to 68 s (12 atoms, 726 k-points, 4 steps) on 16 vCPUs, summing to 2.2 min.", "r²SCAN single point with band energies (12 atoms, 726 k-points, bands at 164 k-points, spin-polarised): 49 s on 16 vCPUs (Intel Xeon).", "Together these used 3.5 vCPU-hours."]}}